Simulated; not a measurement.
{"formula": "ThMgAsN", "space_group": "R-3m", "property": "electric field gradients and quadrupole couplings", "method": {"name": "r²SCAN", "program": "dft", "known_error": "In our tests on 74 crystals, 83 quadrupole couplings of various elements lay typically 10% from the measured ones, and within 25% four times in five, though small ones can be far off."}, "notes": ["The gradients are for atoms at rest. Vzz is the tensor's principal value of largest size. A coupling is the size of eQVzz/h, for the isotope's tabulated quadrupole moment Q (Stone, IAEA, INDC(NDS)-0833, 2021).", "Spin–orbit coupling is left out, which can move the gradients at and beside Th. In our tests it moved some heavy elements' by next to nothing, and Bi's in Bi₂Se₃ by over half.", "We haven't compared a gradient at Th with measurement, so the known error doesn't cover it.", "The remaining notes are on the crystal's structure and ground state.", "The gap in r²SCAN is typically 20 to 30% too narrow, by our tests."], "structure": {"cell": {"a": 4.171, "c": 32.358}, "sites": [["Th", "6c", 0, 0, 0.1227], ["Mg", "6c", 0, 0, 0.3035], ["As", "6c", 0, 0, 0.3889], ["N", "6c", 0, 0, 0.1943]], "relaxed_in": "r²SCAN", "starting_structure": "a calculated one from the Alexandria database"}, "values": {"sites": {"Th": {"Vzz_1e21_V_per_m2": 3.44, "asymmetry": 0.0, "isotope": "229Th", "quadrupole_coupling_size_MHz": 259, "highest_NQR_line_MHz": 77.6}, "Mg": {"Vzz_1e21_V_per_m2": 0.94, "asymmetry": 0.0, "isotope": "25Mg", "quadrupole_coupling_size_MHz": 4.52, "highest_NQR_line_MHz": 1.36}, "As": {"Vzz_1e21_V_per_m2": 4.84, "asymmetry": 0.0, "Vzz_axis": "along c (towards a neighbouring Mg)", "isotope": "75As", "quadrupole_coupling_size_MHz": 36.4, "highest_NQR_line_MHz": 18.2}, "N": {"Vzz_1e21_V_per_m2": -1.23, "asymmetry": 0.0, "isotope": "14N", "quadrupole_coupling_size_MHz": 0.609, "highest_NQR_line_MHz": 0.456}}}, "ground_state": {"method": "r²SCAN", "program": "dft", "energy_above_hull_meV_per_atom": 0, "magnetic_order": "none"}, "notes_on_the_results": {"notes": ["By Löwdin's projections, As's p orbital along the axis of Vzz holds 1.53 electrons, and the two across it 1.59 each on average. These counts move charge from anions to cations, so they compare only between sites with like neighbours, and to about 0.03 electron. In our tests an imbalance of under 0.2 electron followed the gradient poorly."]}, "run_times": {"this_property": ["r²SCAN single point with electric field gradients (8 atoms, 338 k-points): 16 s on 4 vCPUs (Intel Xeon).", "r²SCAN single point (8 atoms, 338 k-points): 28 s on 4 vCPUs (Intel Xeon).", "Together these used 2.9 vCPU-minutes."]}}